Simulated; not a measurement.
{"formula": "MnCuP", "space_group": "Pnma", "property": "magnetic ground state among collinear orders", "method": {"name": "r²SCAN", "program": "dft", "known_error": "On metals of V to Ni other than oxides and halides in our tests, it told rightly whether a magnet has a net moment or is an antiferromagnet in 82 of 96, made strong magnets' net moments 14% too large on average, and gave moments to 13 of 22 that have no magnetic order. Its competing phases and elements may have used one too. Put on one zero, their energies agreed within 0.13 meV per atom in nine of ten, but about one magnetic run in fifty ended in another state."}, "notes": ["The moments are spins alone, and a site's is that within a sphere whose radius is about 0.4 of its atom's shortest bond.", "r²SCAN can give a metal moments that are too large, or that the real one lacks, and can choose the wrong order.", "r²SCAN's large moments on Mn made several metals' volumes over 5% too large in our tests."], "caution": "Some of these results are doubtful; see the notes after them.", "structure": {"cell": {"a": 6.244, "b": 3.691, "c": 7.007}, "sites": [["Mn", "4c", 0.0376, 0.25, 0.1705], ["Cu", "4c", 0.1268, 0.25, 0.5608], ["P", "4c", 0.246, 0.25, 0.8754]], "relaxed_in": "r²SCAN", "starting_structure": "a calculated one from the Materials Project"}, "values": {"magnetic_order": "antiferromagnetic", "kind_of_order_is_decided_in_this_method": true, "net_moment_μB_per_formula_unit": 0.0, "site_moments_μB": {"Mn": [3.81, -3.81]}, "list_of_orders": [{"order": "the ground state's order (spins opposed in all of the Mn–Mn pairs at 2.99 Å, all at 3.32 Å and all at 6.71 Å)", "energy_meV_per_magnetic_atom": -244}, {"order": "spins opposed in all of the Mn–Mn pairs at 2.99 Å, none at 3.32 Å and none at 6.71 Å", "energy_meV_per_magnetic_atom": -204}, {"order": "spins opposed in all of the Mn–Mn pairs at 2.99 Å, half at 3.32 Å and half at 6.71 Å", "energy_meV_per_magnetic_atom": -187}, {"order": "spins opposed in none of the Mn–Mn pairs at 2.99 Å, all at 3.32 Å and all at 6.71 Å", "energy_meV_per_magnetic_atom": -179}, {"order": "parallel spins", "energy_meV_per_magnetic_atom": 0}]}, "ground_state": {"method": "r²SCAN", "program": "dft", "energy_above_hull_meV_per_atom": 7}, "notes_on_the_results": {"notes": ["By their coarse meshes of k-points, the list's energies can be several meV off.", "Spins are opposed in all of the Mn–Mn pairs at 3.05 Å and in all at 3.32 Å. The spins form alternating (110) layers, 1.6 Å apart.", "This is the lowest state found from 13 collinear starts. The list's distances and energies, per Mn, are from rougher runs with fewer k-points, on the structure relaxed from parallel spins. With the two compared states relaxed and with the full k-points, this state lies 310 meV per Mn below parallel spins. The list leaves out further states, from −166 up.", "The ground state's bands, in r²SCAN, touch or overlap only slightly, and that functional can close a real gap."]}}